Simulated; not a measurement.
{"formula": "Li2RuSnN", "space_group": "P4/mmm", "property": "barrier to an atom's migration", "of": {"atom": "Li", "mechanism": "vacancy", "path": "the easiest"}, "method": {"name": "a search for hops in the learned potential PET-MAD, which gave no path to be calculated in r²SCAN", "program": "UPET 0.3.1 and ASE 3.30", "known_error": "For vacancies in eight pure metals in our tests, plain r²SCAN missed measured barriers by 0.12 eV on average."}, "notes": ["Within one search, any second potential only recalculates the energies, with no atom moved, and its figures aren't given here.", "The values leave out spin–orbit coupling."], "structure": {"cell": {"a": 4.168, "c": 3.79}, "sites": [["Li", "2e", 0, 0.5, 0.5], ["Ru", "1a", 0, 0, 0], ["Sn", "1c", 0.5, 0.5, 0], ["N", "1b", 0, 0, 0.5]], "relaxed_in": "r²SCAN", "starting_structure": "a calculated one from the Alexandria database"}, "values": {"barrier_eV": null}, "ground_state": {"method": "r²SCAN", "program": "dft", "energy_above_hull_meV_per_atom": 30, "magnetic_order": "none"}, "notes_on_the_results": {"notes": ["No barrier is given, since the perfect crystal is unstable in the learned potential PET-MAD: relaxed from small random shifts, its atoms end up to 0.3 Å from their sites, and its energy falls by 11 meV per atom, which is too far for the search to follow hops between those sites. That rests on structures that the potential relaxed and DFT didn't."]}, "run_times": {"this_property": ["The learned potential PET-MAD, relaxations and nudged elastic bands for a vacancy's hops, unfinished (79 atoms): 35 s on 16 vCPUs (AMD EPYC)."]}}